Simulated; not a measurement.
{"step": "Ti(NH3)I* → Ti(NH2)I* + H*", "face": "TiN(100)", "about": "Part of a network of reactions for the thermal atomic layer deposition of TiN on itself. The slab was cut from the crystal at rev-vdW-DF2's lattice (a = 4.230 Å), and is 6.4 Å thick, with its lowest 50% of atoms held and N and Ti outermost. In rev-vdW-DF2 it had the lowest surface energy of 6 endings with the film's own formula, of 6 low-index faces that aren't polar, each in its smallest cell. In rev-vdW-DF2's tests of this slab with Cl, CO and an adatom, a finer k-mesh than the energies' moved an energy of adsorption by up to 0.03 eV (1.4%), a wider cell (where the site was the same) by 0.010 eV (0.5%), and more held layers by 0.12 eV (6.2%), where the percentages are of those energies' mean size. Its low work function can bring the program's warning of density in the vacuum, but 7.5 Å more vacuum moved the energies of NH₃, NH₂ and Br by under 0.001 eV (0.1% of their binding). Vibrations are taken on a rigid slab, so by the reduced mass the stretch of a bond to one of its N, other than H's, can be a quarter or more too low.", "method": "Plane-wave PAW DFT in our DFT code. rev-vdW-DF2 made the structures and vibrations, from starts that learned potentials proposed, and r²SCAN+rVV10, optB88-vdW and RPBE are single points on those structures. optB88-vdW is close kin to rev-vdW-DF2, so their agreement shows little, and RPBE has no dispersion, so it binds large fragments too weakly. A star marks what is adsorbed. Each fragment is alone in its cell on a clean face, where a film that grows is crowded and rough. Energies are electronic, with no zero-point energy unless they say so. The slab is Ti48N48, with its lowest 48 atoms held, in a cell of 1.07 nm² by 22.5 Å, with a dipole correction. Its k-mesh is 2×2 shifted for structures and 3×3 for energies, which are extrapolated from a Gaussian smearing of 0.2 eV. Each energy had a search for lower electronic states. rev-vdW-DF2's also tested for a magnet, and the other methods have spin only where it found one. Wavenumbers are with the slab held still, so by the reduced mass the stretch of a bond to one of its atoms is too low, by up to about half where that atom is much the lighter. Reactants and products are each at their lowest found, and apart, from runs that aren't among those timed here. Atoms count as bonded within 1.22 times the sum of their covalent radii plus 0.1 Å, and hollows of different stacking aren't told apart.", "search": "The learned potential PET-MAD began 18 scans and 40 guesses with the bonds half made, and refined the lowest, which it also tried at 24 other places. Another learned potential climbed from 32 copies of the lowest tops. DFT tried 3 of the lowest paths, and a lower one may exist. Moves between sites and conformers are taken to be faster than the step. One calculator jumped between all these structures, which is the likely cause of any warning on its trajectory's energy.", "known_errors": ["Against 15 barriers of small molecules on Ru, Rh, Ir and NiAl, derived from measurements (three are those of functionals that match molecular beams, one of them RPBE), the mean absolute error was 0.41 eV (46% of the mean size) in rev-vdW-DF2, 0.50 (55%) in r²SCAN+rVV10, 0.35 (39%) in optB88-vdW and 0.16 (18%) in RPBE. On average rev-vdW-DF2 put the 7 from the gas 0.56 eV (77%) too low, the 5 splittings on the surface 0.29 eV (31%) too low and the 3 recombinations 0.28 eV (22%) too high. In rev-vdW-DF2, 29 differences between them of over 0.2 eV (0.87 on average) were 58% off, and 86% had the right sign. So rev-vdW-DF2 missed our pass mark (0.2 eV and 25%, with differences under 50% off and 85% right in sign). RPBE met it. Trends between faces are barely tested. No measured case had a halogen, a precursor or a large ligand, or was on Mo or a silicide.", "In all 26 whole reactions that were checked against tabulated enthalpies (of metal halides, carbonyls and RuO₄), all four methods put the way from the gaseous precursor to the film too far uphill, by a mean 1.6 to 1.9 eV a molecule (47% to 57% of the mean size). Their spread doesn't show this error, and how it's shared among the steps is unknown.", "A random 162 steps were searched again on PET-MAD alone, about three times as hard and from another seed. In rev-vdW-DF2 its top was over 0.1 eV lower (about 14% of a typical barrier) in 24, and that much higher in 11. Only 10 of the lower ones were converged saddles that lead to the products, and those were at most 0.5 eV lower.", "As a test of the program alone, VASP made r²SCAN+rVV10 single points on the same structures for 1099 steps of smaller fragments without spin. Its barriers differed from our DFT code's by a mean 0.004 eV (0.6% of their mean size), and by at most 0.03."], "outcome": "The top is a saddle that was converged on DFT's forces, with a negative curvature along its mode. DFT relaxations from its two sides gave the structures before and after it. Those could stop at 0.05 eV/Å, so either may be a shelf and no true minimum.", "top_above_the_reactants_eV": {"rev-vdW-DF2": 0.42, "r²SCAN+rVV10": 0.54, "optB88-vdW": 0.47, "RPBE": 0.7, "range": "0.28 eV, 53% of their mean size (0.12 eV without RPBE)"}, "reaction_energy_eV": {"rev-vdW-DF2": -0.74, "r²SCAN+rVV10": -0.91, "optB88-vdW": -0.85, "RPBE": -0.58, "range": "0.33 eV, 43% of their mean size (0.17 eV without RPBE)", "signs": "agree"}, "rates": {"about": "By transition-state theory, at kT/h over the highest in free energy of the top and the two sides, with no tunnelling, diffusion or count of equivalent paths. Where two fragments meet, a constant is per site, and is to be multiplied by both coverages. The adsorbate's atoms vibrate harmonically on a rigid slab, with imaginary modes and those under 50 cm⁻¹ raised to that, which understates the entropy of what is loosely bound.", "°C": [200, 300, 400], "forward": {"rev-vdW-DF2_zero_point_change_to_the_top_eV": -0.13, "rev-vdW-DF2_prefactor_over_the_top_at_300_°C_per_s": "5.9e+11", "log10_rate_constant_per_s": {"rev-vdW-DF2": [8.8, 9.3, 9.6], "r²SCAN+rVV10": [7.5, 8.2, 8.8], "optB88-vdW": [8.2, 8.8, 9.2], "RPBE": [5.7, 6.8, 7.5], "range": [3.1, 2.5, 2.1], "range_without_RPBE": [1.3, 1.1, 0.8]}}, "backward": {"rev-vdW-DF2_zero_point_change_to_the_top_eV": 0.04, "rev-vdW-DF2_prefactor_over_the_top_at_300_°C_per_s": "4.7e+12", "log10_rate_constant_per_s": {"rev-vdW-DF2": [-0.1, 2.1, 3.7], "r²SCAN+rVV10": [-3.1, -0.3, 1.6], "optB88-vdW": [-1.8, 0.7, 2.5], "RPBE": [-1.3, 1.1, 2.8], "range": [3.0, 2.4, 2.1], "range_without_RPBE": [3.0, 2.4, 2.1]}}}, "in_rev-vdW-DF2": {"apart": {"Ti(NH3)I*": "Ti to 1 N and 4 Ti; I to 1 Ti", "Ti(NH2)I*": "Ti to 1 N and 4 Ti; I to 1 Ti; N to 1 Ti", "H*": "H to 1 Ti"}, "along_the_path": {"before": {"eV_against_the_top_on_the_structures_mesh": -0.36, "parting_N3–H6_Å": 1.04, "bonded": "Ti to 1 N and 4 Ti; I to 1 Ti"}, "top": {"eV_against_the_top_on_the_structures_mesh": 0.0, "parting_N3–H6_Å": 1.34, "bonded": "Ti to 1 N and 4 Ti; I to 1 Ti; N to 1 Ti; H to 1 Ti"}, "after": {"eV_against_the_top_on_the_structures_mesh": -0.67, "parting_N3–H6_Å": 2.42, "bonded": "Ti to 1 N and 4 Ti; I to 1 Ti; N to 1 Ti; H to 1 N"}}, "at_the_top": {"bonds_to_the_slab_Å": {"Ti1–N(s)": [1.89], "Ti1–Ti(s)": [2.74, 2.95, 2.95, 3.13], "I2–Ti(s)": [3.08], "N3–Ti(s)": [2.3], "H6–Ti(s)": [1.95]}, "own_bonds_Å": {"Ti1–I2": 2.67, "Ti1–N3": 2.19, "N3–H4": 1.03, "N3–H5": 1.03, "N3–H6": 1.34}, "bader_charge_e": 0.27, "bader_charges_e": {"Ti1": 1.06, "I2": -0.64, "N3": -1.24, "H4": 0.35, "H5": 0.35, "H6": 0.39}, "work_function_eV": {"clean": 3.17, "with_it": 3.29}, "d_band_centre_of_the_bonded_atoms_when_clean_eV": 0.79, "largest_move_of_a_slab_atom_Å": 0.12, "wavenumbers_cm-1": "1364i 32 52 86 88 144 223 330 391 414 486 665 755 1303 1455 1555 3289 3377", "structure_Å": "Ti1 0.00 0.00 1.86; I2 0.47 -2.36 3.01; N3 -0.43 2.13 2.14; H4 0.35 2.50 2.71; H5 -1.29 2.17 2.71; H6 -0.63 3.14 1.28; Ti(s) 0.48 -2.41 -0.07; Ti(s) -0.36 1.83 -0.14; Ti(s) 2.21 0.16 -0.08; Ti(s) -2.10 -0.70 -0.09; N(s) 0.05 -0.26 -0.01"}}, "run_times": ["a search for a fragment's poses with the learned potential PET-MAD (102 atoms): 372 s on 16 vCPUs (AMD EPYC).", "a search for a step's saddles with the learned potential PET-MAD (102 atoms): 1,303 s on 16 vCPUs (AMD EPYC).", "rev-vdW-DF2 search for a saddle and its ends in our DFT code, with the learned potential PET-MAD choosing the steps (102 atoms): 691 s on 16 vCPUs (AMD EPYC).", "rev-vdW-DF2 relaxation of a slab in our DFT code (96 atoms): 72 s on 16 vCPUs (Intel Xeon).", "rev-vdW-DF2 single point on a slab in our DFT code, with a search for lower electronic states, 3 runs (96 to 102 atoms): 50 to 444 s each on 16 vCPUs (AMD EPYC, Intel Xeon).", "r²SCAN+rVV10 single point on a slab in our DFT code, with a search for lower electronic states, 2 runs (96 to 102 atoms): 131 to 160 s each on 16 vCPUs (AMD EPYC).", "optB88-vdW single point on a slab in our DFT code, with a search for lower electronic states, 2 runs (96 to 102 atoms): 72 to 105 s each on 16 vCPUs (Intel Xeon).", "RPBE single point on a slab in our DFT code, with a search for lower electronic states, 2 runs (96 to 102 atoms): 40 to 47 s each on 16 vCPUs (AMD EPYC, Intel Xeon).", "searches for saddles and their ends with a learned potential, and not DFT (102 atoms): 20 s on one shared H100.", "rev-vdW-DF2 force constants of an adsorbate by finite differences in our DFT code (102 atoms): 1,222 s on 16 vCPUs (Intel Xeon)."]}